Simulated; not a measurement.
{"formula": "Sc3Ni", "space_group": "Pnma", "property": "Bader charges", "method": {"name": "r²SCAN, with Bader's analysis of the density", "program": "our DFT code", "known_error": "In our tests on over 100 crystals, our DFT code's and VASP's mean charges of an element differed by 0.01 e in the median, and by about 0.3 e at most, in perchlorates, where our DFT code's match a calculation with all the electrons."}, "notes": ["A Bader charge is not an oxidation state: in a salt it's usually smaller, and in an alloy it also counts how the atoms share the space.", "Our own script averages the atoms' charges, and gives any maximum of the density on a bond between two like atoms of a non-metal or metalloid to those atoms.", "Electrons between the atoms, as in an electride, count as an atom's unless the density has a maximum there."], "caution": "Some of these results are doubtful; see the notes after them.", "structure": {"cell": {"a": 6.279, "b": 8.861, "c": 5.899}, "sites": [["Sc", "4c", 0.0326, 0.25, 0.122], ["Sc", "8d", 0.183, 0.0614, 0.6881], ["Ni", "4c", 0.4069, 0.25, 0.9626]], "relaxed_in": "r²SCAN", "starting_structure": "a calculated one from the Alexandria database"}, "values": {"mean_charges_e": {"Sc": null, "Ni": -2.95}, "mean_basin_volumes_Å3": {"Sc": 15.1, "Ni": 32.7}, "electrons_outside_the_atoms_per_formula_unit": null}, "ground_state": {"method": "r²SCAN", "program": "our DFT code", "energy_above_hull_meV_per_atom": 0, "magnetic_order": "none"}, "notes_on_the_results": {"notes": ["The density has maxima away from the nuclei, whose 0.48 electrons per formula unit belong to no atom.", "Some are so faint that a small change of the density could remove them. Sc has +1.14 e with them and about +0.98 without, so its charge is not settled.", "The basins leave out 5% of the cell, where the density is under 0.001 electrons per bohr³ or belongs to no atom."]}, "run_times": {"this_property": ["Our DFT code, r²SCAN single point with Bader charges (16 atoms, 280 k-points): 23 s on 16 vCPUs (AMD EPYC)."]}}